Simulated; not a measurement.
{"formula": "YB6", "space_group": "Pm-3m", "property": "the elastic constants, and the bulk, shear and Young's moduli, in a hybrid", "method": {"name": "small strains in a hybrid, starting from the crystal as relaxed in HSEsol", "program": "dft", "run_in": "HSEsol", "as_run": ["The DFT code strained the relaxed crystal in HSEsol. Its stresses are corrected for a coarse k-mesh by runs of r²SCAN. r²SCAN has next to no gap there, so that correction is rough."], "in_general": "The crystal is strained slightly along each independent direction, in the hybrid that relaxed it and its own magnetic order. Each cell's atoms are relaxed on a coarse k-mesh, and r²SCAN's change of stress on a fine one corrects for that, except in a magnetic or correlated insulator, or where a strain nearly closes r²SCAN's gap. The moduli are Hill's means at 0 K. The DFT code relaxes the crystal and each strained cell's atoms, and gives the stresses. Our own scripts combine them and fit the constants.", "caveats": ["Those differ slightly, which adds to the error of any difference between the runs, and can by itself fail a check."]}, "caution": "Some of these results are doubtful; see the notes after them.", "structure": {"cell": {"a": 4.066}, "sites": [["Y", "1a", 0, 0, 0], ["B", "6f", 0.1993, 0.5, 0.5]], "relaxed_in": "HSEsol", "starting_structure": "a calculated one from the Materials Project"}, "values": {"bulk_modulus_in_GPa": 185, "shear_modulus_in_GPa": 83, "Young's_modulus_in_GPa": 216}, "notes_on_the_results": {"notes": ["The DFT code strained the relaxed crystal in HSEsol. Its stresses are corrected for a coarse k-mesh by runs of r²SCAN. r²SCAN has next to no gap there, so that correction is rough.", "Elastic constants in GPa (atoms relaxed under strains of about 2%): C₁₁ = 496, C₁₂ = 28.9, C₄₄ = 33.9.", "A polycrystal, by Hill's mean: bulk modulus 185 GPa, shear modulus 82.7 GPa, Young's modulus 216 GPa, Poisson's ratio 0.31. The crystal is so anisotropic that the mean is only a rough guide, since Reuss's and Voigt's bounds put the shear modulus between 51.6 and 114 GPa.", "With 500 k-points on the coarse mesh in place of 256, the bulk and shear moduli are 185 and 83.2 GPa, and single strains' stiffnesses move by up to 2%.", "Held at the hybrid's lattice and not its own, and with its atoms relaxed, r²SCAN gives a bulk modulus of 191 GPa and a shear modulus of 89.3 GPa."], "on_the_method": {"caveats": ["With 500 k-points on the coarse mesh in place of 256, the bulk and shear moduli are 185 and 83.2 GPa, and single strains' stiffnesses move by up to 2%."]}}, "run_times": {"this_calculation": ["r²SCAN relaxation in a fixed cell for the elastic constants, 3 runs (7 atoms, 17×17×17 k-mesh): from 6 s (3 steps) to 33 s (5 steps) on 16 vCPUs, summing to 55 s.", "HSEsol relaxation in a fixed cell for the elastic constants, 2 runs (7 atoms, 256 k-points): 49 s (3 steps) and 57 s (4 steps) on 16 vCPUs.", "r²SCAN single point for the elastic constants, 4 runs (7 atoms): from 4 s (256 k-points) to 5 s (500 k-points) on 4 vCPUs (AMD EPYC), summing to 17 s.", "r²SCAN single point for the elastic constants, 2 runs (7 atoms, 17×17×17 k-mesh): 4 to 7 s each on 16 vCPUs.", "HSEsol single point for the elastic constants, 2 runs (7 atoms, 500 k-points): 27 to 28 s each on 16 vCPUs (AMD EPYC).", "Together these used 62 vCPU-minutes."]}}